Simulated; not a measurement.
{"formula": "Cs3Bi3PaSe8", "space_group": "R-3m", "property": "electric field gradients and quadrupole couplings", "method": {"name": "r²SCAN+rVV10", "program": "dft", "known_error": "In our tests on 74 crystals, none a known magnet or with a U, 83 quadrupole couplings lay typically 10% from the measured ones, but small ones can be far off, and in four salts with nearly degenerate d orbitals Fe's Mössbauer splittings were mostly 1.6 to 3 times too large."}, "notes": ["The gradients are for atoms at rest. Vzz is the tensor's principal value of largest size. A coupling is the size of eQVzz/h, for the isotope's tabulated quadrupole moment Q (Stone, IAEA, INDC(NDS)-0833, 2021, and for Bi arXiv:2503.19488). A site's number counts its element's sites in the structure's order. The gradients are calculated with harder PAW data than usual, which can change the gradients at elements other than Bi by about a tenth.", "Spin–orbit coupling is left out, which can move the gradients at and beside Bi and Pa. In our tests it moved some heavy elements' by next to nothing, and Bi's in Bi₂Se₃ by over half.", "The gradients are those of the magnetic state, whose order, uneven filling of the orbitals or slight distortion can give a site a gradient or an asymmetry that the structure's symmetry forbids. Where it makes a site's atoms differ, the largest is given. An NQR line leaves out the hyperfine field of that order, which would split it.", "The remaining notes are on the crystal's structure and ground state.", "Few compounds of Pa have been made, so a missing competing phase is likelier than usual.", "A partly filled 5f shell has several states in r²SCAN, and a calculation can end in one that is up to 0.1 eV per atom above the lowest, with another gap and another ranking of the magnetic orders.", "r²SCAN puts the filled 5f levels of protactinium too high and the empty ones too low, so the real gap may be much wider than r²SCAN's.", "With spin–orbit coupling a gap in r²SCAN+rVV10 is usually too narrow, so it needn't be nearer the real one than the gap without.", "r²SCAN+rVV10 can choose the wrong magnetic order, or give one to a crystal that really has none."], "caution": "The crystal's structure or ground state is in some doubt; see the notes after the results.", "structure": {"cell": {"a": 8.496, "c": 25.472}, "sites": [["Cs", "9d", 0.5, 0, 0.5], ["Bi", "9e", 0.5, 0, 0], ["Pa", "3a", 0, 0, 0], ["Se", "6c", 0, 0, 0.2689], ["Se", "18h", 0.163, 0.837, 0.0629]], "relaxed_in": "r²SCAN+rVV10", "starting_structure": "a calculated one from the Alexandria database"}, "values": {"sites": {"Cs": {"Vzz_1e21_V_per_m2": -11.8, "asymmetry": 0.51, "isotope": "133Cs", "quadrupole_coupling_size_MHz": 0.983, "highest_NQR_line_MHz": 0.205}, "Bi": {"Vzz_1e21_V_per_m2": 7.83, "asymmetry": 0.42, "Vzz_axis": "at right angles to c", "isotope": "209Bi", "quadrupole_coupling_size_MHz": 79.9, "highest_NQR_line_MHz": 13.1}, "Pa": {"Vzz_1e21_V_per_m2": null}, "Se1": {"Vzz_1e21_V_per_m2": -2.36, "asymmetry": 0.0}, "Se2": {"Vzz_1e21_V_per_m2": -14.6, "asymmetry": 0.11}}}, "ground_state": {"method": "r²SCAN+rVV10", "program": "dft", "energy_above_hull_meV_per_atom": 21, "magnetic_order": "antiferromagnetic", "kind_of_order_is_decided_in_this_method": false}, "notes_on_the_results": {"notes": ["In 10²¹ V/m², Vzz comes out as +8.46 (asymmetry 0.00) at Pa. That isn't given as a value, since the f shell may be partly filled, and this calculation can't be relied on for which of its orbitals are filled.", "By Löwdin's projections, Bi's p orbital along the axis of Vzz holds 0.72 electrons, and the two across it 0.75 each on average. These counts move charge from anions to cations, so they compare only between sites with like neighbours, and to about 0.03 electron. In our tests an imbalance of under 0.2 electron followed the gradient poorly.", "The remaining notes are on the crystal's structure and ground state.", "The ground state's moments on protactinium are the spins alone, without the orbital moments that spin–orbit coupling brings. The real moments on protactinium, and their order, may be quite different, or they may vanish.", "The magnetic order is undecided, since the lowest states are too close to rank with confidence. The spins lie 8.5 Å or more apart and hardly couple, so they would be paramagnetic at all but the lowest temperatures."]}, "run_times": {"this_property": ["r²SCAN+rVV10 single point with electric field gradients (30 atoms, 54 k-points, spin-polarised, 800 eV cutoff): 6.8 min on 32 vCPUs (Intel Xeon).", "r²SCAN+rVV10 single point (30 atoms, 54 k-points, spin-polarised): 69 s on 16 vCPUs (AMD EPYC).", "Together these used 3.9 vCPU-hours."]}}